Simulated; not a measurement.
{"formula": "Sc3PdGa3", "space_group": "C2/m", "property": "orbital make-up of the electronic states", "method": {"name": "r²SCAN, with Löwdin's projections of the states", "program": "our DFT code", "known_error": "In our tests on 61 crystals, our DFT code and VASP agreed within 0.05 eV on a centre and 1 point on a share nine times in ten, but another choice of orbitals often changes a share by 10 to 60% of itself, and typically moves a centre by 0.1 eV, or by 0.3 for an early metal's d and 0.7 for a metal's p."}, "notes": ["Our DFT code projects the states on free atoms' orbitals, made orthogonal by Löwdin's method, and our own script averages over energy, so counts and shares are approximate.", "A shell's centre is the mean energy of the middle 80% of its filled states, over all its element's atoms, and its marks are the means around their 10% and 90% points. Its count includes its share of the bonds, so a formally empty shell has one too.", "Energies are from the Fermi level, and states are counted down to −12 eV, or −17 for Sc 3d, Ga 4s and Ga 4p. A shell may have gaps between its marks, so its centre is a mean and needn't be a level. Weight in a distant band can pull a mark far out, and the centre too.", "Densities of states are of both spins, and are converged to about 5%, except beside narrow peaks and in dips. Those at the Fermi level are averaged over about 0.1 eV, so beside a steep edge they take in its tail.", "The rest of the states lies in shells that aren't named, such as most elements' outer s, or in no orbital, as between the atoms. Most metals' empty p shells aren't projected on, so their neighbours' counts and shares take in part of that weight.", "The d shell of Sc is wide enough to take in part of the neighbours' states, so its weight in the filled states and at the Fermi level can be too high."], "values": {"filled_shells": {"Sc 3d": {"electrons_per_atom": 1.7, "centre_eV": -1.58, "lower_mark_eV": -5.2, "upper_mark_eV": -0.2}, "Pd 4d": {"electrons_per_atom": 9.2, "centre_eV": -3.64, "lower_mark_eV": -4.8, "upper_mark_eV": -2.4}, "Ga 4s": {"electrons_per_atom": 1.2, "centre_eV": -6.49, "lower_mark_eV": -8.6, "upper_mark_eV": -2.4}, "Ga 4p": {"electrons_per_atom": 2.6, "centre_eV": -2.29, "lower_mark_eV": -5.9, "upper_mark_eV": -0.5}}, "states_at_the_fermi_level_per_eV_per_atom": 0.49, "mean_states_per_eV_per_atom_in_ranges_from_the_fermi_level": {"−1.5 to 0 eV": 0.69, "−0.3 to 0 eV": 0.59, "0 to 0.3 eV": 0.62, "0 to 1.5 eV": 0.66}, "shares_at_the_fermi_level_percent": {"Sc 3d": 63, "Ga 4p": 25, "Pd 4d": 5, "Ga 4s": 1, "the rest": 5}, "states_at_the_fermi_level_per_eV_per_atom_of_its_element": {"Sc 3d": 0.71, "Pd 4d": 0.18, "Ga 4s": 0.015, "Ga 4p": 0.28}}, "structure": {"cell": {"a": 10.135, "b": 4.126, "c": 13.443, "beta": 108.92}, "sites": [["Sc", "4i", 0.0281, 0, 0.38], ["Sc", "4i", 0.105, 0, 0.9255], ["Sc", "4i", 0.2305, 0, 0.2287], ["Pd", "4i", 0.2601, 0, 0.6128], ["Ga", "4i", 0.3682, 0, 0.4585], ["Ga", "4i", 0.3872, 0, 0.9245], ["Ga", "4i", 0.4833, 0, 0.7718]], "relaxed_in": "r²SCAN", "starting_structure": "a calculated one from the Alexandria database"}, "ground_state": {"method": "r²SCAN", "program": "our DFT code", "energy_above_hull_meV_per_atom": 15, "magnetic_order": "none"}, "notes_on_the_results": {"notes": ["Within 1.5 eV of the Fermi level the density of states, per eV and atom and averaged over about 0.1 eV, is highest (0.86) at +0.90 eV. Within 1.5 eV of the Fermi level it is lowest (0.49) at the Fermi level."]}, "run_times": {"this_property": ["Our DFT code, r²SCAN single point with density of states (14 atoms, 10×10×10 k-mesh, 17×17×17 k-mesh for the density of states): 3.7 min on 16 vCPUs (AMD EPYC)."]}}